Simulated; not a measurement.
{"formula": "V4SiTe4", "space_group": "Pbam", "property": "magnetic moments under pressure", "method": {"name": "r²SCAN+rVV10, from cells of slightly less and more volume with the shape and atoms relaxed, at 0 K", "program": "dft", "known_error": "In our tests of r²SCAN on three strongly magnetic metals, the net moment's fall with pressure was within 12% of the measured one in two of them, but three times too small in YFe₂, and in 29 crystals whose d ln m/d ln V was 1 or more, another meta-GGA found no magnetic order in half, and typically differed by a factor of two in the rest."}, "notes": ["Its molecules, chains or layers are only weakly bound to one another, so the modulus, and any slope per GPa, is rough.", "The values leave out spin–orbit coupling."], "caution": "The crystal's structure or ground state is in some doubt; see the notes after the results.", "structure": {"cell": {"a": 10.258, "b": 17.781, "c": 4.575}, "sites": [["V", "4g", 0.0581, 0.1171, 0], ["V", "4g", 0.2045, 0.9679, 0], ["V", "4h", 0.1032, 0.894, 0.5], ["V", "4h", 0.1847, 0.0605, 0.5], ["Si", "4e", 0, 0, 0.25], ["Te", "4g", 0.178, 0.8177, 0], ["Te", "4g", 0.1788, 0.6039, 0], ["Te", "4h", 0.0965, 0.2036, 0.5], ["Te", "4h", 0.1485, 0.4424, 0.5]], "relaxed_in": "r²SCAN+rVV10", "starting_structure": "a guess, made by putting other elements into another crystal's structure, and relaxing or resizing it with learned potentials"}, "values": {"log_moment_slope_with_log_volume": 7.59, "hydrostatic_bulk_modulus_GPa": 21.6}, "ground_state": {"method": "r²SCAN+rVV10", "program": "dft", "energy_above_hull_meV_per_atom": 51, "magnetic_order": "antiferromagnetic", "kind_of_order_is_decided_in_this_method": false}, "notes_on_the_results": {"notes": ["With 2% less and more volume (steps of 0.02 in ln V), and the shape and atoms relaxed, in the same magnetic order, the pressure changes by +0.48 and −0.39 GPa, which is a bulk modulus of 21.6 GPa. Each 1% of volume changes a by 0.41%, b by 0.49% and c by 0.10%.", "The integral of the spin density's size, which is 0.23 μB per atom, changes by −16.80% when squeezed and by +13.54% when stretched, so d ln m/d ln V is 7.59.", "The remaining notes are on the crystal's structure and ground state.", "The magnetic order is undecided, since the lowest states are too close to rank with confidence. DFT often gives a metal weak moments that the real one lacks, so this one's may not be real."]}, "run_times": {"this_property": ["r²SCAN+rVV10 relaxation in a fixed cell, 8 runs (36 atoms, 165 k-points, spin-polarised): from 12 min (4 steps) to 24 min (5 steps) on 16 vCPUs (Intel Xeon), summing to 2.2 h."]}}